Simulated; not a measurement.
{"formula": "EuIrGe3", "space_group": "I4mm", "property": "the elastic constants, and the bulk, shear and Young's moduli", "method": {"name": "small strains, starting from the crystal as relaxed in r²SCAN+D3", "program": "our DFT code", "run_in": "r²SCAN+D3", "as_run": ["Our DFT code strained the relaxed crystal, in r²SCAN+D3."], "in_general": "The cell is strained slightly along each independent direction, its atoms are relaxed, and the elastic constants are read from the stresses, in the ground state's own method and magnetic order. The moduli are Hill's means for a dense polycrystal at 0 K. They say how a perfect crystal gives at first, and nothing of when it yields or breaks. Our DFT code, VASP or ABINIT gives the forces and stresses, and our own scripts fit the constants to them. Outside our DFT code they also relax the atoms, and they correct VASP's stress for its cutoff."}, "notes": ["Our DFT code strained the relaxed crystal, in r²SCAN+D3."], "structure": {"cell": {"a": 4.4, "c": 10.008}, "sites": [["Eu", "2a", 0, 0, 0], ["Ir", "2a", 0, 0, 0.3467], ["Ge", "2a", 0, 0, 0.5841], ["Ge", "4b", 0, 0.5, 0.2413]], "relaxed_in": "r²SCAN+D3", "starting_structure": "a calculated one from the Materials Project"}, "values": {"bulk_modulus_in_GPa": 107, "shear_modulus_in_GPa": 50, "Young's_modulus_in_GPa": 130}, "notes_on_the_results": {"notes": ["Elastic constants in GPa (atoms relaxed under strains of about 2%, x along a and y in the plane of a and b, averaged over magnetic domains): C₁₁ = 183, C₁₂ = 54.3, C₁₃ = 76.7, C₃₃ = 182, C₄₄ = 45.5, C₆₆ = 47.3.", "A polycrystal, by Hill's mean: bulk modulus 107 GPa, shear modulus 49.9 GPa, Young's modulus 130 GPa, Poisson's ratio 0.30."]}, "run_times": {"this_calculation": ["Our DFT code, r²SCAN+D3 relaxation in a fixed cell for the elastic constants, 9 runs (10 atoms, 11×11×11 k-mesh, spin-polarised): from 6.4 min (3 steps) to 22 min (6 steps) on 16 vCPUs, summing to 2.4 h."]}}